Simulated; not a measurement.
{"formula": "C16H16N2S2", "space_group": "P-1", "property": "Bader charges", "method": {"name": "r²SCAN+rVV10, with Bader's analysis of the density", "program": "our DFT code", "known_error": "In our tests on over 100 crystals, our DFT code's and VASP's mean charges of an element differed by 0.01 e in the median, and by about 0.3 e at most, in perchlorates, where our DFT code's match a calculation with all the electrons."}, "notes": ["Sites are numbered by element in the order of the structure's list, and are given only where an element's atoms differ by 0.05 e or more.", "A Bader charge is not an oxidation state: in a salt it's usually smaller, and in an alloy it also counts how the atoms share the space.", "Our own script averages the atoms' charges, and gives any maximum of the density on a bond between two like atoms of a non-metal or metalloid to those atoms.", "The remaining notes are on the crystal's structure and ground state.", "In a crystal of molecules, the gap in r²SCAN+rVV10 was typically 35 to 45% narrower than by G₀W₀ in our tests."], "values": {"mean_charges_e": {"C": 0.06, "H": 0.11, "N": -1.29, "S": -0.05}, "charges_of_unlike_sites_e": {"C1": 0.27, "C2": 0.28, "C3": -0.02, "C4": -0.04, "C5": -0.02, "C6": -0.02, "C7": 0.36, "C8": 0.36, "C9": -0.04, "C10": -0.04, "C11": -0.05, "C12": -0.03, "C13": -0.03, "C14": -0.04, "C15": -0.03, "C16": -0.03, "H1": 0.47, "H2": 0.06, "H3": 0.46, "H4": 0.07, "H5": 0.07, "H6": 0.07, "H7": 0.05, "H8": 0.06, "H9": 0.04, "H10": 0.06, "H11": 0.06, "H12": 0.06, "H13": 0.06, "H14": 0.05, "H15": 0.07, "H16": 0.06}, "mean_basin_volumes_Å3": {"C": 10.3, "H": 6.1, "N": 13.1, "S": 31.2}}, "structure": {"cell": {"a": 8.583, "b": 9.204, "c": 10.257, "alpha": 106.85, "beta": 98.86, "gamma": 102.45}, "sites": [["C", "2i", 0.0219, 0.2835, 0.3524], ["C", "2i", 0.0553, 0.7052, 0.1662], ["C", "2i", 0.0996, 0.254, 0.8683], ["C", "2i", 0.1012, 0.1306, 0.9214], ["C", "2i", 0.15, 0.8001, 0.6586], ["C", "2i", 0.1855, 0.9254, 0.607], ["C", "2i", 0.201, 0.4386, 0.2451], ["C", "2i", 0.2175, 0.6109, 0.3277], ["C", "2i", 0.2469, 0.3426, 0.8551], ["C", "2i", 0.2475, 0.0976, 0.9626], ["C", "2i", 0.2792, 0.7498, 0.7151], ["C", "2i", 0.3462, 0.9986, 0.6118], ["C", "2i", 0.3932, 0.3098, 0.8969], ["C", "2i", 0.3938, 0.188, 0.9512], ["C", "2i", 0.4399, 0.8211, 0.7166], ["C", "2i", 0.4739, 0.9457, 0.6653], ["H", "2i", -0.0034, 0.6759, 0.3429], ["H", "2i", -0.0142, 0.0613, 0.9284], ["H", "2i", 0.0438, 0.6977, 0.8406], ["H", "2i", 0.086, 0.966, 0.5652], ["H", "2i", 0.2014, 0.4248, 0.136], ["H", "2i", 0.2252, 0.625, 0.4378], ["H", "2i", 0.2473, 0.4403, 0.8164], ["H", "2i", 0.2476, 0.0004, 1.0024], ["H", "2i", 0.2532, 0.6503, 0.7523], ["H", "2i", 0.3046, 0.4047, 0.2918], ["H", "2i", 0.3297, 0.6852, 0.3175], ["H", "2i", 0.3713, 0.098, 0.5743], ["H", "2i", 0.4003, -0.0024, 0.3314], ["H", "2i", 0.4613, 0.2212, 0.2426], ["H", "2i", 0.5078, 0.379, 0.8878], ["H", "2i", 0.5083, 0.1619, 0.9824], ["N", "2i", 0.0489, 0.3341, 0.2467], ["N", "2i", 0.0785, 0.6636, 0.2799], ["S", "2i", 0.1701, 0.3158, 0.4938], ["S", "2i", 0.1903, 0.7086, 0.0638]], "relaxed_in": "r²SCAN+rVV10", "starting_structure": "a measured one from the Crystallography Open Database"}, "ground_state": {"method": "r²SCAN+rVV10", "program": "our DFT code", "energy_above_hull_meV_per_atom": 161, "magnetic_order": "none"}, "notes_on_the_results": {"notes": ["The basins leave out 5% of the cell, where the density is under 0.001 electrons per bohr³.", "The remaining notes are on the crystal's structure and ground state.", "Its volume ends 6% smaller than in the measured structure from which it began. The calculation leaves out thermal and zero-point expansion."]}, "run_times": {"this_property": ["Our DFT code, r²SCAN+rVV10 single point with Bader charges (72 atoms, 60 k-points): 52 s on 16 vCPUs (Intel Xeon)."]}}